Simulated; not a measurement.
{"title": "Sb dissolved in ZrB₂", "series": ["Guests in ZrB₂, between the sites", "Guests in ZrB₂, on the B site", "Guests in ZrB₂, on the Zr site", "Sb in conducting borides, oxides and phosphides, between the sites", "Sb in conducting borides, oxides and phosphides, on a metal's site", "Sb in conducting borides, oxides and phosphides, on a non-metal's site"], "method": "Plane-wave PAW DFT in our DFT code, in a neutral periodic cell of the ideal crystal, of fixed size, at 0 K, with no zero-point energy or spin–orbit coupling. The learned potential PET-OMat-S 1.0 proposed starting structures, and gives none of the values. r²SCAN relaxed them with quicker settings: a 2×2×2 k-mesh, a smearing of 0.2 eV, coarser grids, larger cores for a host's late metals, and plane waves that fade out around 390 eV. r²SCAN's energies are single points at those structures, on a 5×5×5 mesh (interpolated from a coarser one) with that cutoff at 390 eV and a search for lower electronic and magnetic states, and are extrapolated from a smearing of 0.1 eV to none. PBEsol, RPBE and optB86b-vdW gave single points on the coarse mesh, with spin only where r²SCAN has moments and with those structures stretched to each one's own lattice, and take r²SCAN's correction for the mesh.", "definitions": "A solution energy is that of putting one guest atom in the crystal, and is positive where that costs energy. The guest comes from rhombohedral Sb. A removed host atom goes to a reservoir at either of two limits. Each is where the host meets that pure element (hexagonal close-packed Zr; α-rhombohedral B) or, if that comes first, where the other element's vacancies cost nothing. Each method has its own limits, which are named as in r²SCAN. These are outer bounds, which ignore antisites, the host's other compounds and any that the guest would form. A relaxation volume is by how much the defect would swell the crystal at a fixed shape (which the bulk modulus also assumes), from the cell's pressure. The strain energy is roughly what that swelling would take off the solution energy, and hasn't been taken off. A route's highest saddle includes the making of any vacancy, and so is its activation energy in equilibrium, along its easiest direction. Routes and sites that aren't listed aren't compared, and may be lower.", "known_errors": "These solution energies haven't been checked against measurements. Interstitials' barriers in compounds haven't been checked against measurements. In compounds, activation energies were on average 51% off the measured ones, and 9 of 10 were too high. That misses our mark for the values. In tests, a final mesh 1.6 times as dense moved 9 solution energies by 0.03 eV on average (0.9% of their size, and 0.06 eV at most). Cells of twice the size moved 15 solution energies by 0.05 eV on average (1.4% of their size, and 0.19 eV at most). VASP in our DFT code's place moved 9 solution energies by 0.01 eV on average (0.3% of their size, and 0.03 eV at most).", "doubts": ["Some of these results are doubtful; see the notes after them."], "host": {"name": "ZrB₂", "structure": "AlB₂ type", "space_group": "P6/mmm (191)", "r²SCAN lattice constants, Å": [3.168, 3.168, 3.551], "r²SCAN bulk modulus, GPa": 243, "supercell": "192 sites, at least 12.67 Å from their images", "formation energy, eV per atom": {"r²SCAN": -1.07, "PBEsol": -1.08, "RPBE": -1.0, "optB86b-vdW": -1.05}, "r²SCAN mean Bader charges, e": {"Zr": 1.65, "B": -0.83}, "r²SCAN chemical potentials, in eV from the pure elements'": {"Zr-rich": {"Zr": 0.0, "B": -1.6}, "B-rich": {"Zr": -3.2, "B": 0.0}}}, "sites": {"on the Zr site": {"solution energy, eV": {"against pure Zr": {"r²SCAN": 7.83, "PBEsol": 7.37, "RPBE": 7.25, "optB86b-vdW": 7.4}, "Zr-rich": {"r²SCAN": 7.83, "PBEsol": 7.37, "RPBE": 7.25, "optB86b-vdW": 7.4}, "B-rich": {"r²SCAN": 4.63, "PBEsol": 4.12, "RPBE": 4.26, "optB86b-vdW": 4.24}}, "agreement": "r²SCAN, PBEsol, RPBE and optB86b-vdW put its value against pure Zr from 7.25 to 7.83 eV, a spread of 7% of r²SCAN's value.", "in r²SCAN": {"guest's nearest atoms' distances, Å": {"B": [2.61, 2.61, 2.61, 2.61, 2.61, 2.61, 2.61, 2.61, 2.61, 2.61, 2.61, 2.61], "Zr": [3.15, 3.15, 3.15, 3.16, 3.16, 3.16]}, "guest's Bader charge, e": 0.84, "guest's Bader volume, Å³": 15.7, "guest's moment, μB": 0.0, "relaxation volume, Å³": 4.4, "those distances in the perfect crystal, Å": {"B": [2.55, 2.55, 2.55, 2.55, 2.55, 2.55, 2.55, 2.55, 2.55, 2.55, 2.55, 2.55], "Zr": [3.17, 3.17, 3.17, 3.17, 3.17, 3.17]}, "guest's distance from the site, Å": 0.0, "largest move of a host atom, Å": 0.07, "strain energy of the fixed cell, eV": 0.01, "atoms around the guest (x y z from it, Å)": "B 0.00 -1.84 1.84; B -1.60 -0.92 1.84; B 1.60 -0.92 1.84; B -1.60 0.93 1.84; B -1.60 -0.92 -1.84; B 0.00 -1.85 -1.84; B 1.60 -0.92 -1.84; B -1.60 0.93 -1.84; B 1.60 0.93 1.84; B 0.00 1.85 1.84; B 1.60 0.93 -1.84; B 0.00 1.85 -1.84; Zr -1.58 -2.73 0.00; Zr 1.58 -2.73 0.00; Zr -3.15 0.00 0.00; Zr -1.58 2.74 0.00; Zr 3.16 0.01 0.00; Zr 1.58 2.74 0.00"}}, "on the B site": {"solution energy, eV": {"against pure B": {"r²SCAN": 7.57, "PBEsol": 7.35, "RPBE": 7.47, "optB86b-vdW": 7.44}, "Zr-rich": {"r²SCAN": 5.97, "PBEsol": 5.73, "RPBE": 5.97, "optB86b-vdW": 5.86}, "B-rich": {"r²SCAN": 7.57, "PBEsol": 7.35, "RPBE": 7.47, "optB86b-vdW": 7.44}}, "agreement": "r²SCAN, PBEsol, RPBE and optB86b-vdW put its value against pure B from 7.35 to 7.57 eV, a spread of 3% of r²SCAN's value.", "in r²SCAN": {"guest's nearest atoms' distances, Å": {"B": [2.12, 2.12, 2.12], "Zr": [2.69, 2.69, 2.69, 2.69, 2.69, 2.69]}, "guest's Bader charge, e": -0.75, "guest's Bader volume, Å³": 18.0, "guest's moment, μB": 0.0, "relaxation volume, Å³": 19.4, "those distances in the perfect crystal, Å": {"B": [1.83, 1.83, 1.83]}, "guest's distance from the site, Å": 0.0, "largest move of a host atom, Å": 0.3, "strain energy of the fixed cell, eV": 0.15, "atoms around the guest (x y z from it, Å)": "B -1.84 1.06 0.00; B 1.84 1.06 0.00; B 0.00 -2.12 0.00; Zr 0.00 1.92 1.88; Zr 0.00 1.92 -1.88; Zr -1.67 -0.96 -1.88; Zr 1.67 -0.96 -1.88; Zr 1.67 -0.96 1.88; Zr -1.67 -0.96 1.88; B 3.22 0.01 0.00; B 1.62 2.79 0.00; B -1.61 -2.80 0.00; B 1.61 -2.80 0.00; B -3.23 0.01 0.00; B -1.62 2.79 0.00"}}, "added, as an interstitial": {"solution energy, eV": {"r²SCAN": 12.76, "PBEsol": 12.6, "RPBE": 12.46, "optB86b-vdW": 12.5}, "agreement": "r²SCAN, PBEsol, RPBE and optB86b-vdW put it from 12.46 to 12.76 eV, a spread of 2% of r²SCAN's value.", "in r²SCAN": {"form": "The guest is on a site of B, 0.06 Å from its centre. Empty or shared site: B (3.1 Å from the guest). An atom of B (3.2 Å from the guest) lies off the sites, 1.45 Å from an atom of B. An atom of B (3.3 Å from the guest) lies off the sites, 1.45 Å from an atom of B.", "guest's nearest atoms' distances, Å": {"B": [2.14, 2.15, 2.15], "Zr": [2.68, 2.68, 2.7, 2.7, 2.71, 2.71]}, "guest's Bader charge, e": -0.75, "guest's Bader volume, Å³": 18.3, "guest's moment, μB": 0.0, "relaxation volume, Å³": 33.2, "atoms around the guest (x y z from it, Å)": "B -1.87 1.05 0.00; B -0.05 -2.15 0.00; B 1.73 1.28 0.00; Zr 1.60 -1.00 -1.90; Zr 1.60 -1.00 1.90; Zr -0.05 1.94 1.87; Zr -0.05 1.94 -1.87; Zr -1.71 -0.95 -1.87; Zr -1.71 -0.95 1.87; B 3.04 -0.88 0.00; B -1.67 2.78 0.00; B -1.67 -2.79 0.00; B -3.28 0.01 0.00; B 3.24 0.55 0.00; B 1.52 2.92 0.00; B 1.48 -2.98 0.00", "strain energy of the fixed cell, eV": 0.42}}}, "compared": {"Zr-rich": {"lowest of these sites": {"r²SCAN": "B site", "PBEsol": "B site", "RPBE": "B site", "optB86b-vdW": "B site"}, "each route's highest saddle over the guest on its lowest site, eV": {"as an interstitial": {"r²SCAN": 10.09, "PBEsol": 10.25, "RPBE": 9.56, "optB86b-vdW": 9.93}, "by Zr vacancies": {"r²SCAN": 11.21, "PBEsol": 11.79, "RPBE": 10.48, "optB86b-vdW": 11.23}}, "lowest of these routes": {"r²SCAN": "as an interstitial", "PBEsol": "as an interstitial", "RPBE": "as an interstitial", "optB86b-vdW": "as an interstitial"}}, "B-rich": {"lowest of these sites": {"r²SCAN": "Zr site", "PBEsol": "Zr site", "RPBE": "Zr site", "optB86b-vdW": "Zr site"}, "each route's highest saddle over the guest on its lowest site, eV": {"as an interstitial": {"r²SCAN": 11.43, "PBEsol": 11.86, "RPBE": 11.27, "optB86b-vdW": 11.54}, "by Zr vacancies": {"r²SCAN": 6.15, "PBEsol": 6.91, "RPBE": 6.22, "optB86b-vdW": 6.53}}, "lowest of these routes": {"r²SCAN": "by Zr vacancies", "PBEsol": "by Zr vacancies", "RPBE": "by Zr vacancies", "optB86b-vdW": "by Zr vacancies"}}}, "notes_on_the_results": {"doubts": ["The route as an interstitial has doubts, which its own record lists.", "The route by Zr vacancies has doubts, which its own record lists."]}, "run_times": ["r²SCAN relaxation of the perfect supercell, in our DFT code (192 atoms): 78 s on 16 vCPUs (AMD EPYC).", "r²SCAN single points at the full cutoff, on the fine mesh with a search for lower electronic states, and on the coarse mesh, in our DFT code (192 atoms): 706 s on 16 vCPUs (Intel Xeon).", "single points in PBEsol, RPBE, optB86b-vdW, in our DFT code (192 atoms): 275 s on 8 vCPUs (AMD EPYC).", "relaxations of a reference crystal or molecule in each functional, in our DFT code, 8 runs (2 to 36 atoms): 6 to 56 s each on 8 vCPUs (AMD EPYC).", "a search for single sites' forms with the learned potential PET-OMat-S 1.0, which only proposes structures, 2 runs (192 atoms): 74 to 166 s each on 4 vCPUs (AMD EPYC, Intel Xeon).", "r²SCAN relaxations of one site, in our DFT code, 2 runs (192 atoms): 104 to 115 s each on 8 vCPUs (AMD EPYC 9755).", "r²SCAN single points at the full cutoff, on the fine mesh with a search for lower electronic states, and on the coarse mesh, in our DFT code, 8 runs (192 to 193 atoms): 30 to 58 s each on one H100.", "single points in PBEsol, RPBE, optB86b-vdW, in our DFT code, 3 runs (192 to 193 atoms): 13 to 43 s each on one H100.", "a search for forms and paths with the learned potential PET-OMat-S 1.0, which only proposes structures (193 atoms): 5,356 s on 8 vCPUs (AMD EPYC).", "a stretch of the search for the lowest path, which is many r²SCAN relaxations and elastic bands, in our DFT code (193 atoms): 983 s on one H100."]}